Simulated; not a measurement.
{"formula": "AuSn", "space_group": "P6_3/mmc", "property": "phonon-limited electrical resistivity", "method": {"name": "Harmonic phonons and their coupling to the electrons by linear response in PBEsol, with spin–orbit coupling, and then the Boltzmann equation, whose result our own script scales to the converged plasma energy", "program": "dft", "known_error": "In our tests on 16 heavy metals it gave 0.6 to 1.3 times the measured resistivities, and typically 0.85 times."}, "notes": ["The mesh of phonons stands for a supercell 11 Å wide. The electrons' smearing of 0.4 eV, with which the phonons were calculated, can hide a weak charge-density wave.", "The resistivity that is given without an axis is the inverse of the conductivity's mean over directions, the mean free path is a mean too, and the plasma energy a root mean square.", "In our tests on 19 superconductors, which were without spin–orbit coupling, λ in PBEsol missed the value inferred from experiment by a factor of 1.4 on average.", "It's in PBEsol since the DFT code's linear response in r²SCAN doesn't take spin–orbit coupling."], "caution": "Some of these results are doubtful; see the notes after them.", "structure": {"cell": {"a": 4.355, "c": 5.602}, "sites": [["Au", "2a", 0, 0, 0], ["Sn", "2c", "1/3", "2/3", 0.25]], "relaxed_in": "r²SCAN", "starting_structure": "a measured one from the Crystallography Open Database"}, "values": {"resistivity_300K_microohm_cm": 12, "resistivity_by_axis_300K_microohm_cm": {"a": 11, "c": 15}, "resistivity_rise_300K_percent_per_K": 0.34, "resistivity_77K_microohm_cm": 2.7, "resistivity_of_8nm_wire_along_best_of_three_axes_300K_microohm_cm": 24, "current_weighted_mean_free_path_300K_nm": 9.8, "drude_lifetime_300K_fs": 8.2, "electronic_thermal_conductivity_by_wiedemann_franz_300K_W_per_m_K": 61, "plasma_energy_eV": 7.0, "root_mean_square_fermi_speed_1e6_m_per_s": 1.12, "states_of_both_spins_at_fermi_level_per_eV_per_atom": 0.34, "electron_phonon_coupling_lambda": 0.49, "transport_electron_phonon_coupling": 0.51, "phonon_energy_below_which_half_of_the_transport_coupling_lies_meV": 5.9}, "measured": ["Measured: resistivity 8 μΩ cm (298 K).", "Measured: resistivity 10 μΩ cm (nickel arsenide structure, 298 K, approximate).", "Measured: resistivity 11.1 μΩ cm (298 K)."], "ground_state": {"method": "r²SCAN", "program": "dft", "energy_above_hull_meV_per_atom": 0, "magnetic_order": "none"}, "notes_on_the_results": {"notes": ["The values aren't for the structure given, but for the one to which it relaxes again in PBEsol without spin–orbit coupling, where its volume is 1.9% smaller.", "In μΩ cm, the resistivity is 1207 times the transport coupling, λ_tr, over the square of the plasma energy in eV, times 0.99 for how fully 300 K excites the phonons, and times 0.99 for the rest: the current favours the states that scatter least, and the bands change within kT of the Fermi level. The rise with temperature and the value at 77 K are by Ziman's formula, which at 77 K lay 10 to 80% above the full Boltzmann equation in our tests.", "The wire is a square one along a, the best of three directions at right angles, whose walls scatter every electron diffusely.", "The mean free path isn't scaled to the converged plasma energy, and its convergence with the mesh for the Fermi surface wasn't checked. With an eighth of the points on the mesh for the Fermi surface, the resistivity comes out within 1%, and the wire's differs by under 1%. The full mesh's density of states is within 3% of the converged one. The phonons' own mesh wasn't refined. The phonons were calculated directly at only some of the wavevectors that would double the primitive cell, so an instability there could be missed. They are only interpolated at q = (0.5, 0, 0) and q = (0.5, 0, 0.5) in the reciprocal axes of the cell that is given."]}, "run_times": {"this_property": ["PBEsol single point (4 atoms, 108 k-points): 1 s on 4 vCPUs (AMD EPYC).", "PBEsol relaxation, 2 runs (4 atoms, 5 steps): 12 s (567 k-points) and 37 s (2,700 k-points) on 4 vCPUs (Intel Xeon).", "PBEsol+SOC DFPT electron–phonon coupling with its ground state, Boltzmann resistivity and Eliashberg equations (4 atoms, 486 k-points, 18-point q-mesh, 9,216-point fine k- and q-mesh): 14 min on 60 vCPUs (AMD EPYC).", "Together these used 14 vCPU-hours."]}}